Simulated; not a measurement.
{"formula": "NiCr11S16", "space_group": "C2/m", "property": "Bader charges", "method": {"name": "r²SCAN, with Bader's analysis of the density", "program": "our DFT code", "known_error": "In our tests on over 100 crystals, our DFT code's and VASP's mean charges of an element differed by 0.01 e in the median, and by about 0.3 e at most, in perchlorates, where our DFT code's match a calculation with all the electrons."}, "notes": ["Sites are numbered by element in the order of the structure's list, and are given only where an element's atoms differ by 0.05 e or more.", "A Bader charge is not an oxidation state: in a salt it's usually smaller, and in an alloy it also counts how the atoms share the space.", "Our own script averages the atoms' charges, and gives any maximum of the density on a bond between two like atoms of a non-metal or metalloid to those atoms.", "Electrons between the atoms, as in an electride, count as an atom's unless the density has a maximum there.", "The remaining notes are on the crystal's structure and ground state.", "Without a U, r²SCAN can turn an insulating sulfide or selenide with moments into a metal, as r²SCAN did GaV₄S₈ in our tests, though most such metals had no gap in HSE06 either.", "r²SCAN can give a metal moments that are too large, or that the real one lacks, and can choose the wrong order.", "r²SCAN's large moments on Cr made several metals' volumes over 5% too large in our tests."], "caution": "The crystal's structure or ground state is in some doubt; see the notes after the results.", "values": {"mean_charges_e": {"Ni": 0.84, "Cr": 1.35, "S": -0.98}, "charges_of_unlike_sites_e": {"Cr1": 1.32, "Cr2": 1.37, "Cr3": 1.38, "Cr4": 1.28, "Cr5": 1.36, "Cr6": 1.37, "S1": -0.9, "S2": -1.04, "S3": -1.04, "S4": -0.97, "S5": -0.96, "S6": -0.94, "S7": -1.04, "S8": -0.96}, "mean_basin_volumes_Å3": {"Ni": 10.5, "Cr": 9.7, "S": 21.7}}, "structure": {"cell": {"a": 12.645, "b": 3.467, "c": 21.321, "beta": 95.23}, "sites": [["Ni", "2a", 0, 0, 0], ["Cr", "2d", 0, 0.5, 0.5], ["Cr", "4i", 0.0632, 0, 0.3183], ["Cr", "4i", 0.1902, 0, 0.9318], ["Cr", "4i", 0.2523, 0, 0.2483], ["Cr", "4i", 0.3063, 0, 0.5722], ["Cr", "4i", 0.4406, 0, 0.1777], ["S", "4i", -0.0099, 0, 0.1111], ["S", "4i", 0.1052, 0, 0.7469], ["S", "4i", 0.1405, 0, 0.5036], ["S", "4i", 0.2434, 0, 0.3614], ["S", "4i", 0.2606, 0, 0.1352], ["S", "4i", 0.3601, 0, 0.9943], ["S", "4i", 0.391, 0, 0.7559], ["S", "4i", 0.4874, 0, 0.6148]], "relaxed_in": "r²SCAN", "starting_structure": "a calculated one from the Alexandria database"}, "ground_state": {"method": "r²SCAN", "program": "our DFT code", "energy_above_hull_meV_per_atom": 14, "magnetic_order": "ferrimagnetic", "kind_of_order_is_decided_in_this_method": false}, "notes_on_the_results": {"notes": ["The remaining notes are on the crystal's structure and ground state.", "The magnetic order is undecided, since the lowest states are too close to rank with confidence.", "Against the structure on which the magnetic orders were first compared, the lowest one's relaxation strains the crystal by up to 1.9% and shifts atoms by up to 0.09 Å."]}, "run_times": {"this_property": ["Our DFT code, r²SCAN single point with Bader charges (28 atoms, 192 k-points, spin-polarised): 2.5 min on 16 vCPUs (AMD EPYC)."]}}